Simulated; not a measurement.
{"formula": "SmTbNBr3", "space_group": "C2/m", "property": "refractive index and optical absorption", "method": {"name": "r²SCAN+rVV10 by independent particles, moved to HSE06's gap, without excitons, local fields, phonons or spin–orbit coupling", "program": "our DFT code", "known_error": "We have no test with 4f electrons held in the core, and in our tests on 54 other crystals with direct gaps over 1.2 eV, it missed the refractive index measured below the gap by 3% on average."}, "notes": ["The 4f electrons of Sm and Tb are held in the core, so every transition from or to them is missing, and the real crystal can absorb light below these onsets.", "The onsets share the error of HSE06's gap. In our tests on six semiconductors with 4f electrons in the core, HSE06's gap was narrower than the measured one, mostly an edge of absorption, by 0.35 eV on average and by up to 0.6.", "Coordinates of k are in the reciprocal axes of the conventional cell.", "The remaining notes are on the crystal's structure and ground state.", "Sm and Tb are calculated as trivalent, with their 4f electrons held in the core, so those moments and levels are left out. Their PAW files are pslibrary's, regenerated with an added f projector that was set by agreement with VASP.", "Sm's empty 4f level may really lie below the conduction band, and narrow the gap.", "The gap in r²SCAN+rVV10 is usually too narrow, unless a real 4f level lies inside it."], "caution": "The crystal's structure or ground state is in some doubt; see the notes after the results.", "values": {"refractive_index_at_long_wavelengths": 2.09, "electronic_permittivity": 4.36, "refractive_index_at_589_nm": 2.16, "refractive_index_at_589_nm_by_polarisation": {"at 22° from a": 2.12, "along b": 2.16, "at 53° from c": 2.19}, "birefringence_at_long_wavelengths": 0.062, "birefringence_at_589_nm": 0.073, "abbe_number": 21, "onset_of_direct_absorption_at_1_per_μm_eV": 3.32, "onset_above_band_gap_eV": 0.6, "onset_of_direct_absorption_at_10_per_μm_eV": 4.79, "direct_absorption_at_589_nm_per_μm": 0, "efficiency_of_an_ideal_solar_cell_0.5_μm_thick_by_direct_absorption_percent": 1.5}, "structure": {"cell": {"a": 16.774, "b": 3.921, "c": 11.054, "beta": 120.51}, "sites": [["Sm", "4i", 0.1348, 0, 0.2872], ["Tb", "4i", 0.418, 0, 0.0449], ["N", "4i", 0.4274, 0, 0.8484], ["Br", "4i", 0.0515, 0, 0.7426], ["Br", "4i", 0.2252, 0, 0.115], ["Br", "4i", 0.3399, 0, 0.4843]], "relaxed_in": "r²SCAN+rVV10", "starting_structure": "a calculated one from the Open Quantum Materials Database"}, "ground_state": {"method": "r²SCAN+rVV10", "program": "our DFT code", "energy_above_hull_meV_per_atom": 5, "magnetic_order_without_4f_moments": "none"}, "notes_on_the_results": {"notes": ["Every transition is moved up by 0.71 eV, which makes the least direct gap 3.28 eV, as in HSE06. The band gap in HSE06 is 2.72 eV, and without phonons nothing is absorbed between the two.", "The transition across r²SCAN+rVV10's least direct gap, at a point near k = (0.78, 0, −0.1), is weak: its Kane energy 2|p|²/m is 0.04 eV, as a mean over polarisations. No transition at that point up to 3.0 eV higher has a mean Kane energy of 1 eV.", "Some polarisation reaches 1 per μm at 3.28 eV, and at 3.50 eV all of them do, a spread of 0.22 eV. The first polarisation lies at 11° from a and the last nearly perpendicular to the ab plane, 76° apart.", "Up to 10 eV, the mean ε₂, smoothed by 0.1 eV, has peaks of 1.0 at 4.1 eV, 4.6 at 6.1 eV and 6.9 at 8.6 eV.", "Sunlight (AM1.5G) offers 3.8 mA/cm² above the band gap of 2.72 eV, of which a film 500 nm thick on a mirror, with no reflection at its front, absorbs 0.7 by direct transitions. With only the radiative loss of a perfect absorber with that gap, a film's efficiency would be 1.5%. With so indirect a gap a real film also absorbs with a phonon's help, as silicon does, and could be far more efficient.", "The remaining notes are on the crystal's structure and ground state.", "The crystal's strongest bonds, judged by their lengths, formed layers before its relaxation, and now form a three-dimensional network."]}, "run_times": {"this_property": ["Our DFT code, HSE06 single point with band energies (12 atoms, 36 k-points, bands at 4 k-points): 2.1 min on 16 vCPUs (Intel Xeon).", "Our DFT code, r²SCAN+rVV10 single point with independent-particle optics (12 atoms, 60 k-points, 15-point k-mesh for the optics, 125 bands, k·p interpolation between the k-points): 2.8 min on 4 vCPUs (Intel Xeon).", "Our DFT code, r²SCAN+rVV10 single point with independent-particle optics (12 atoms, 60 k-points, 1 k-point for the optics, 45 empty bands): 47 s on 4 vCPUs (Intel Xeon).", "Together these used 48 vCPU-minutes."]}}